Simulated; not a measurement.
{"formula": "SrAg5Ga7", "space_group": "Imm2", "property": "Bader charges", "method": {"name": "r²SCAN, with Bader's analysis of the density", "program": "our DFT code", "known_error": "In our tests on over 100 crystals, our DFT code's and VASP's mean charges of an element differed by 0.01 e in the median, and by about 0.3 e at most, in perchlorates, where our DFT code's match a calculation with all the electrons."}, "notes": ["Sites are numbered by element in the order of the structure's list, and are given only where an element's atoms differ by 0.05 e or more.", "A Bader charge is not an oxidation state: in a salt it's usually smaller, and in an alloy it also counts how the atoms share the space.", "Our own script averages the atoms' charges, and gives any maximum of the density on a bond between two like atoms of a non-metal or metalloid to those atoms.", "Electrons between the atoms, as in an electride, count as an atom's unless the density has a maximum there."], "values": {"mean_charges_e": {"Sr": 1.37, "Ag": -0.3, "Ga": 0.02}, "charges_of_unlike_sites_e": {"Ga1": -0.03, "Ga2": -0.01, "Ga3": 0.05, "Ga4": 0.05, "Ga5": 0.02}, "mean_basin_volumes_Å3": {"Sr": 18.9, "Ag": 19.1, "Ga": 18.2}}, "structure": {"cell": {"a": 5.626, "b": 9.343, "c": 9.199}, "sites": [["Sr", "2a", 0, 0, 0], ["Ag", "2b", 0, 0.5, 0.2916], ["Ag", "8e", 0.2485, 0.2554, 0.7437], ["Ga", "2a", 0, 0, 0.3587], ["Ga", "2a", 0, 0, 0.6432], ["Ga", "2b", 0, 0.5, 0.7375], ["Ga", "4d", 0, 0.2803, 0.4923], ["Ga", "4d", 0, 0.3565, 0.0067]], "relaxed_in": "r²SCAN", "starting_structure": "a calculated one from the Alexandria database"}, "ground_state": {"method": "r²SCAN", "program": "our DFT code", "energy_above_hull_meV_per_atom": 79, "magnetic_order": "none"}, "run_times": {"this_property": ["Our DFT code, r²SCAN single point with Bader charges (13 atoms, 360 k-points): 20 s on 16 vCPUs (AMD EPYC)."]}}